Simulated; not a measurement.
{"formula": "Ca2Pd2Au15", "space_group": "R-3m", "property": "relaxed structure and formation energy", "method": {"name": "r²SCAN", "program": "dft", "known_error": "On alloys and other crystals with few anions or none in our tests, it missed measured formation enthalpies by 0.05 eV per atom and volumes by 1.5% on average. Its competing phases and elements may have used any of our builds. Put on one zero, their energies agreed within 0.13 meV per atom in nine of ten, but about one magnetic run in fifty ended in another state."}, "notes": ["A learned potential took the relaxation's first steps, and DFT finished it. No distortion of lower symmetry was looked for, except any that an order of spins or orbitals brings, so the crystal may be unstable against one.", "The values with spin–orbit coupling rest on a further run, with no atom moved. All the others leave it out.", "The hull is built from a list of measured and predicted phases of these elements, in the same method. Most of those were relaxed by a learned potential and then loosely by DFT, which in a few left the potential's cell as it was.", "In our tests the cohesive energies of 22 transition metals missed by 0.4 eV per atom on average, and a compound carries its elements' errors in proportion.", "The states at the Fermi level are averaged over about 0.1 eV.", "A label such as Au1 counts that element's sites, in the structure's order.", "The formation energy is relative to fcc Ca, fcc Pd (ferromagnetic in r²SCAN, unlike the real metal; the moments lower that metal by about 10 meV per Pd atom) and fcc Au.", "Our list of phases has no other structure of this formula, so none was compared."], "structure": {"cell": {"a": 9.521, "c": 13.982}, "sites": [["Ca", "6c", 0, 0, 0.3278], ["Pd", "6c", 0, 0, 0.0992], ["Au", "9d", 0.5, 0, 0.5], ["Au", "18f", 0.3026, 0, 0], ["Au", "18h", 0.1644, 0.8356, 0.4835]], "relaxed_in": "r²SCAN", "before_relaxation": {"source": "a calculated one from the Alexandria database", "space_group": "R-3m", "cell": {"a": 9.616, "c": 14.139}, "sites": [["Ca", "6c", 0, 0, 0.3256], ["Pd", "6c", 0, 0, 0.0991], ["Au", "9d", 0.5, 0, 0.5], ["Au", "18f", 0.3036, 0, 0], ["Au", "18h", 0.1647, 0.8353, 0.4843]]}}, "values": {"formation_energy_eV_per_atom": -0.28, "energy_above_hull_meV_per_atom": 41, "cohesive_energy_eV_per_atom": 3.63, "band_gap_eV": 0.0, "states_at_fermi_level_per_eV_per_atom": 0.29, "unenhanced_sommerfeld_coefficient_mJ_per_K2_per_mol_of_atoms": 0.69, "density_g_per_cm3": 14.74, "volume_Å3_per_atom": 19.26, "magnetic_order": "none", "formation_energy_with_spin_orbit_eV_per_atom": -0.29, "band_gap_with_spin_orbit_eV": 0.0, "states_at_fermi_level_with_spin_orbit_per_eV_per_atom": 0.3, "dimensions_of_bonding": 3, "is_polar": false, "nearest_neighbours_Å": {"Au–Au": 2.75, "Pd–Pd": 2.77, "Ca–Pd": 3.2}, "neighbours": {"Ca": "1 Pd at 3.20 Å and 18 Au at 3.33 to 3.78 Å", "Pd": "1 Pd at 2.77 Å, 12 Au (3 at 2.91, 3 at 3.02 and 6 at 3.20 Å) and 1 Ca at 3.20 Å", "Au1": "8 Au (4 at 2.75 and 4 at 2.78 Å), 2 Pd at 2.91 Å and 2 Ca at 3.55 Å [icosahedron]", "Au2": "8 Au at 2.75 to 2.95 Å, 2 Pd at 3.20 Å and 2 Ca at 3.33 Å", "Au3": "8 Au at 2.75 to 2.95 Å, 1 Pd at 3.02 Å and 3 Ca (1 at 3.44, 1 at 3.48 and 1 at 3.78 Å)"}, "lowest_mixture_of_other_formulas": [{"formula": "CaAu6", "space_group": "C2/c", "share_of_atoms": 0.502, "formation_energy_eV_per_atom": -0.388, "structure_is_from": "OQMD"}, {"formula": "Pd3Au8", "space_group": "C2/m", "share_of_atoms": 0.263, "formation_energy_eV_per_atom": -0.099, "structure_is_from": "Alexandria"}, {"formula": "CaPdAu5", "space_group": "I-4m2", "share_of_atoms": 0.234, "formation_energy_eV_per_atom": -0.429, "structure_is_by_analogy": true}], "energy_above_that_mixture_meV_per_atom": 41}, "notes_on_the_results": {"notes": ["No lower state came from starting with parallel or opposed spins."]}, "run_times": {"relaxation_and_ground_state": ["The learned potential PET-MAD, first guess at the structure, which DFT may not use (19 atoms): 21 s on 4 vCPUs (Intel Xeon).", "r²SCAN single point, 3 runs (19 atoms): from 22 s (108 k-points, light settings) to 42 s (128 k-points, light settings) on 4 vCPUs (Intel Xeon), summing to 99 s.", "r²SCAN single point, 8 runs: from 6 s (19 atoms, 108 k-points, spin-polarised, light settings) to 56 s (38 atoms, 4×4×4 k-mesh, spin-polarised, light settings) on 16 vCPUs, summing to 2.9 min.", "r²SCAN relaxation, 2 runs (19 atoms): 10 s (5×5×5 k-mesh, 6 steps) and 13 s (7×7×7 k-mesh, 4 steps) on 16 vCPUs (AMD EPYC).", "r²SCAN single point with band energies (19 atoms, 112 k-points, bands at 101 k-points): 47 s on 16 vCPUs (Intel Xeon).", "r²SCAN single point with density of states (19 atoms, 54 k-points, 432-point k-mesh for the density of states): 8 s on 16 vCPUs (AMD EPYC).", "r²SCAN+SOC single point with density of states (19 atoms, 54 k-points, 432-point k-mesh for the density of states): 84 s on 16 vCPUs (Intel Xeon).", "Together these used 97 vCPU-minutes."]}}